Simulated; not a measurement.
{"series": "a molecule that passivates one dangling bond and frees an H atom (at H202, a dangling bond on C, backed by three C) in a stack of SiO₂ on diamond(111), by the molecule", "what_changes": "the molecule", "about": "These values are gathered from the members' own records, and the series may have further members that aren't given here. A pair of members is compared in the methods that have both. The methods disagree on it if two put it in opposite orders, each by more than any stated margin, and it's otherwise too close to tell if one is within that margin. Signs are counted likewise. A percentage is null where the mean size is within the margin. Agreement between methods doesn't show that they're right.", "quantities": [{"quantity": "the barrier from the start, in eV", "methods_and_checks": ["Plane-wave PAW DFT, with waves that fade out about a cutoff of 510 eV and end at 561, the one k-point (¼, ¼, ¼) and 0.01 eV of Gaussian smearing. A learned potential proposed each route, and r²SCAN and HSE06 each relaxed its ends and its elastic band, unless a member's note says otherwise. The other hybrids are single points on HSE06's path, and the other functionals on r²SCAN's. Each member has its own lowest route, so the partner atoms can differ, as well as what the series changes. A route has a start and an end. Each is this route's own local minimum, with the reactants or the products side by side, and their lowest form can lie well under it. A site alone was relaxed once from the clean stack's structure, with no search for lower forms. Against 10 measured activation energies of H₂'s reaction with dangling bonds and of the H's loss, with zero-point terms, HSE06 was 0.35 eV off on average (16% of their size). That missed our marks, but beat predicting no change between like cases. The others' mean misses were: HISS 0.36 eV (17%), r²SCAN 0.39 eV (18%). At the Si and Ge of a channel, its barriers counted from H₂ in the gas were on average 0.33 eV too low (21%), and its energies to free an H atom 0.48 eV too high (18%). Some of the measured barriers count from H₂ dissolved in the oxide, which could move that first error by 0.1 eV (6%) either way. Those are all in Si, SiGe, SiC or SiO₂, and no other material's, passivant's or step's energy was checked."], "members": [{"member": "HF", "HSE06": 3.24, "HISS": 3.43, "LC-ωPBE": 3.44, "r²SCAN": 3.04, "r²SCAN+rVV10": 2.96, "RPBE": 3.25}, {"member": "H₂", "HSE06": 0.6, "HISS": 0.66, "LC-ωPBE": 0.67, "r²SCAN": 0.6, "r²SCAN+rVV10": 0.58, "RPBE": 0.65}, {"member": "H₂O", "note": "In r²SCAN the program warned that an end may lie above its minimum, which would make the barrier from it too low.", "HSE06": 3.3, "HISS": 3.48, "LC-ωPBE": 3.48, "r²SCAN": 3.23, "r²SCAN+rVV10": 3.17, "RPBE": 3.39}], "agreement": {"margin": 0.05, "all methods": {"on_each_member's_sign": {"agree": 3, "disagree": 0}, "on_each_pair's_order": {"agree": 2, "disagree": 0, "too_close_to_tell": 1}}, "HISS against HSE06": {"on_each_member's_sign": {"agree": 3, "disagree": 0}, "on_each_pair's_order": {"agree": 2, "disagree": 0, "too_close_to_tell": 1}, "mean_difference": 0.143, "mean_absolute_difference_as_percent_of_the_mean_size": 6.0, "mean_absolute_difference_in_changes_between_members_as_percent_of_their_mean_size": 4.8}, "LC-ωPBE against HSE06": {"on_each_member's_sign": {"agree": 3, "disagree": 0}, "on_each_pair's_order": {"agree": 2, "disagree": 0, "too_close_to_tell": 1}, "mean_difference": 0.15, "mean_absolute_difference_as_percent_of_the_mean_size": 6.3, "mean_absolute_difference_in_changes_between_members_as_percent_of_their_mean_size": 4.8}, "r²SCAN against HSE06": {"on_each_member's_sign": {"agree": 3, "disagree": 0}, "on_each_pair's_order": {"agree": 3, "disagree": 0}, "mean_difference": -0.09, "mean_absolute_difference_as_percent_of_the_mean_size": 3.8, "mean_absolute_difference_in_changes_between_members_as_percent_of_their_mean_size": 7.4}, "r²SCAN+rVV10 against HSE06": {"on_each_member's_sign": {"agree": 3, "disagree": 0}, "on_each_pair's_order": {"agree": 3, "disagree": 0}, "mean_difference": -0.143, "mean_absolute_difference_as_percent_of_the_mean_size": 6.0, "mean_absolute_difference_in_changes_between_members_as_percent_of_their_mean_size": 9.6}, "RPBE against HSE06": {"on_each_member's_sign": {"agree": 3, "disagree": 0}, "on_each_pair's_order": {"agree": 3, "disagree": 0}, "mean_difference": 0.05, "mean_absolute_difference_as_percent_of_the_mean_size": 2.1, "mean_absolute_difference_in_changes_between_members_as_percent_of_their_mean_size": 3.0}}}, {"quantity": "the reverse barrier, in eV", "methods_and_checks": ["Plane-wave PAW DFT, with waves that fade out about a cutoff of 510 eV and end at 561, the one k-point (¼, ¼, ¼) and 0.01 eV of Gaussian smearing. A learned potential proposed each route, and r²SCAN and HSE06 each relaxed its ends and its elastic band, unless a member's note says otherwise. The other hybrids are single points on HSE06's path, and the other functionals on r²SCAN's. Each member has its own lowest route, so the partner atoms can differ, as well as what the series changes. A route has a start and an end. Each is this route's own local minimum, with the reactants or the products side by side, and their lowest form can lie well under it. A site alone was relaxed once from the clean stack's structure, with no search for lower forms. Against 10 measured activation energies of H₂'s reaction with dangling bonds and of the H's loss, with zero-point terms, HSE06 was 0.35 eV off on average (16% of their size). That missed our marks, but beat predicting no change between like cases. The others' mean misses were: HISS 0.36 eV (17%), r²SCAN 0.39 eV (18%). At the Si and Ge of a channel, its barriers counted from H₂ in the gas were on average 0.33 eV too low (21%), and its energies to free an H atom 0.48 eV too high (18%). Some of the measured barriers count from H₂ dissolved in the oxide, which could move that first error by 0.1 eV (6%) either way. Those are all in Si, SiGe, SiC or SiO₂, and no other material's, passivant's or step's energy was checked."], "members": [{"member": "HF", "HSE06": 1.07, "HISS": 1.28, "LC-ωPBE": 1.36, "r²SCAN": 0.84, "r²SCAN+rVV10": 0.83, "RPBE": 0.76}, {"member": "H₂", "HSE06": 0.58, "HISS": 0.68, "LC-ωPBE": 0.74, "r²SCAN": 0.46, "r²SCAN+rVV10": 0.46, "RPBE": 0.43}, {"member": "H₂O", "note": "In r²SCAN the program warned that an end may lie above its minimum, which would make the barrier from it too low.", "HSE06": 0.83, "HISS": 1.04, "LC-ωPBE": 1.1, "r²SCAN": 0.65, "r²SCAN+rVV10": 0.64, "RPBE": 0.58}], "agreement": {"margin": 0.05, "all methods": {"on_each_member's_sign": {"agree": 3, "disagree": 0}, "on_each_pair's_order": {"agree": 3, "disagree": 0}}, "HISS against HSE06": {"on_each_member's_sign": {"agree": 3, "disagree": 0}, "on_each_pair's_order": {"agree": 3, "disagree": 0}, "mean_difference": 0.173, "mean_absolute_difference_as_percent_of_the_mean_size": 21.0, "mean_absolute_difference_in_changes_between_members_as_percent_of_their_mean_size": 22.4}, "LC-ωPBE against HSE06": {"on_each_member's_sign": {"agree": 3, "disagree": 0}, "on_each_pair's_order": {"agree": 3, "disagree": 0}, "mean_difference": 0.24, "mean_absolute_difference_as_percent_of_the_mean_size": 29.0, "mean_absolute_difference_in_changes_between_members_as_percent_of_their_mean_size": 26.5}, "r²SCAN against HSE06": {"on_each_member's_sign": {"agree": 3, "disagree": 0}, "on_each_pair's_order": {"agree": 3, "disagree": 0}, "mean_difference": -0.177, "mean_absolute_difference_as_percent_of_the_mean_size": 21.4, "mean_absolute_difference_in_changes_between_members_as_percent_of_their_mean_size": 22.4}, "r²SCAN+rVV10 against HSE06": {"on_each_member's_sign": {"agree": 3, "disagree": 0}, "on_each_pair's_order": {"agree": 3, "disagree": 0}, "mean_difference": -0.183, "mean_absolute_difference_as_percent_of_the_mean_size": 22.2, "mean_absolute_difference_in_changes_between_members_as_percent_of_their_mean_size": 24.5}, "RPBE against HSE06": {"on_each_member's_sign": {"agree": 3, "disagree": 0}, "on_each_pair's_order": {"agree": 3, "disagree": 0}, "mean_difference": -0.237, "mean_absolute_difference_as_percent_of_the_mean_size": 28.6, "mean_absolute_difference_in_changes_between_members_as_percent_of_their_mean_size": 32.7}}}, {"quantity": "the reaction energy, in eV", "methods_and_checks": ["Plane-wave PAW DFT, with waves that fade out about a cutoff of 510 eV and end at 561, the one k-point (¼, ¼, ¼) and 0.01 eV of Gaussian smearing. A learned potential proposed each route, and r²SCAN and HSE06 each relaxed its ends and its elastic band, unless a member's note says otherwise. The other hybrids are single points on HSE06's path, and the other functionals on r²SCAN's. Each member has its own lowest route, so the partner atoms can differ, as well as what the series changes. A route has a start and an end. Each is this route's own local minimum, with the reactants or the products side by side, and their lowest form can lie well under it. A site alone was relaxed once from the clean stack's structure, with no search for lower forms. Against 10 measured activation energies of H₂'s reaction with dangling bonds and of the H's loss, with zero-point terms, HSE06 was 0.35 eV off on average (16% of their size). That missed our marks, but beat predicting no change between like cases. The others' mean misses were: HISS 0.36 eV (17%), r²SCAN 0.39 eV (18%). At the Si and Ge of a channel, its barriers counted from H₂ in the gas were on average 0.33 eV too low (21%), and its energies to free an H atom 0.48 eV too high (18%). Some of the measured barriers count from H₂ dissolved in the oxide, which could move that first error by 0.1 eV (6%) either way. Those are all in Si, SiGe, SiC or SiO₂, and no other material's, passivant's or step's energy was checked."], "members": [{"member": "HF", "HSE06": 2.17, "HISS": 2.14, "LC-ωPBE": 2.08, "r²SCAN": 2.2, "r²SCAN+rVV10": 2.13, "RPBE": 2.49}, {"member": "H₂", "HSE06": 0.02, "HISS": -0.02, "LC-ωPBE": -0.07, "r²SCAN": 0.14, "r²SCAN+rVV10": 0.11, "RPBE": 0.22}, {"member": "H₂O", "note": "In r²SCAN the program warned that an end may lie above its minimum, which would make the barrier from it too low.", "HSE06": 2.47, "HISS": 2.44, "LC-ωPBE": 2.39, "r²SCAN": 2.58, "r²SCAN+rVV10": 2.53, "RPBE": 2.81}], "agreement": {"margin": 0.05, "all methods": {"on_each_member's_sign": {"agree": 2, "disagree": 1}, "on_each_pair's_order": {"agree": 3, "disagree": 0}}, "HISS against HSE06": {"on_each_member's_sign": {"agree": 2, "disagree": 0, "too_close_to_tell": 1}, "on_each_pair's_order": {"agree": 3, "disagree": 0}, "mean_difference": -0.0333, "mean_absolute_difference_as_percent_of_the_mean_size": 2.1, "mean_absolute_difference_in_changes_between_members_as_percent_of_their_mean_size": 0.4}, "LC-ωPBE against HSE06": {"on_each_member's_sign": {"agree": 2, "disagree": 0, "too_close_to_tell": 1}, "on_each_pair's_order": {"agree": 3, "disagree": 0}, "mean_difference": -0.0867, "mean_absolute_difference_as_percent_of_the_mean_size": 5.6, "mean_absolute_difference_in_changes_between_members_as_percent_of_their_mean_size": 0.4}, "r²SCAN against HSE06": {"on_each_member's_sign": {"agree": 2, "disagree": 0, "too_close_to_tell": 1}, "on_each_pair's_order": {"agree": 3, "disagree": 0}, "mean_difference": 0.0867, "mean_absolute_difference_as_percent_of_the_mean_size": 5.6, "mean_absolute_difference_in_changes_between_members_as_percent_of_their_mean_size": 3.7}, "r²SCAN+rVV10 against HSE06": {"on_each_member's_sign": {"agree": 2, "disagree": 0, "too_close_to_tell": 1}, "on_each_pair's_order": {"agree": 3, "disagree": 0}, "mean_difference": 0.0367, "mean_absolute_difference_as_percent_of_the_mean_size": 4.1, "mean_absolute_difference_in_changes_between_members_as_percent_of_their_mean_size": 5.3}, "RPBE against HSE06": {"on_each_member's_sign": {"agree": 2, "disagree": 0, "too_close_to_tell": 1}, "on_each_pair's_order": {"agree": 3, "disagree": 0}, "mean_difference": 0.287, "mean_absolute_difference_as_percent_of_the_mean_size": 18.5, "mean_absolute_difference_in_changes_between_members_as_percent_of_their_mean_size": 5.7}}}, {"quantity": "the top's height over the separated reactants, with the site neutral, any molecule in the gas and any carrier at the band edge of diamond, in eV", "methods_and_checks": ["Plane-wave PAW DFT, with waves that fade out about a cutoff of 510 eV and end at 561, the one k-point (¼, ¼, ¼) and 0.01 eV of Gaussian smearing. A learned potential proposed each route, and r²SCAN and HSE06 each relaxed its ends and its elastic band, unless a member's note says otherwise. The other hybrids are single points on HSE06's path, and the other functionals on r²SCAN's. Each member has its own lowest route, so the partner atoms can differ, as well as what the series changes. A route has a start and an end. Each is this route's own local minimum, with the reactants or the products side by side, and their lowest form can lie well under it. A site alone was relaxed once from the clean stack's structure, with no search for lower forms. Against 10 measured activation energies of H₂'s reaction with dangling bonds and of the H's loss, with zero-point terms, HSE06 was 0.35 eV off on average (16% of their size). That missed our marks, but beat predicting no change between like cases. The others' mean misses were: HISS 0.36 eV (17%), r²SCAN 0.39 eV (18%). At the Si and Ge of a channel, its barriers counted from H₂ in the gas were on average 0.33 eV too low (21%), and its energies to free an H atom 0.48 eV too high (18%). Some of the measured barriers count from H₂ dissolved in the oxide, which could move that first error by 0.1 eV (6%) either way. Those are all in Si, SiGe, SiC or SiO₂, and no other material's, passivant's or step's energy was checked."], "members": [{"member": "HF", "HSE06": 3.22, "HISS": 3.38, "LC-ωPBE": 3.44, "r²SCAN": 2.81, "r²SCAN+rVV10": 2.56, "RPBE": 3.48}, {"member": "H₂", "HSE06": 0.67, "HISS": 0.72, "LC-ωPBE": 0.74, "r²SCAN": 0.59, "r²SCAN+rVV10": 0.45, "RPBE": 0.93}, {"member": "H₂O", "note": "In r²SCAN the program warned that an end may lie above its minimum, which would make the barrier from it too low.", "HSE06": 3.3, "HISS": 3.42, "LC-ωPBE": 3.47, "r²SCAN": 2.96, "r²SCAN+rVV10": 2.65, "RPBE": 3.78}], "agreement": {"margin": 0.05, "all methods": {"on_each_member's_sign": {"agree": 3, "disagree": 0}, "on_each_pair's_order": {"agree": 2, "disagree": 0, "too_close_to_tell": 1}}, "HISS against HSE06": {"on_each_member's_sign": {"agree": 3, "disagree": 0}, "on_each_pair's_order": {"agree": 2, "disagree": 0, "too_close_to_tell": 1}, "mean_difference": 0.11, "mean_absolute_difference_as_percent_of_the_mean_size": 4.6, "mean_absolute_difference_in_changes_between_members_as_percent_of_their_mean_size": 4.2}, "LC-ωPBE against HSE06": {"on_each_member's_sign": {"agree": 3, "disagree": 0}, "on_each_pair's_order": {"agree": 2, "disagree": 0, "too_close_to_tell": 1}, "mean_difference": 0.153, "mean_absolute_difference_as_percent_of_the_mean_size": 6.4, "mean_absolute_difference_in_changes_between_members_as_percent_of_their_mean_size": 5.7}, "r²SCAN against HSE06": {"on_each_member's_sign": {"agree": 3, "disagree": 0}, "on_each_pair's_order": {"agree": 3, "disagree": 0}, "mean_difference": -0.277, "mean_absolute_difference_as_percent_of_the_mean_size": 11.5, "mean_absolute_difference_in_changes_between_members_as_percent_of_their_mean_size": 12.5}, "r²SCAN+rVV10 against HSE06": {"on_each_member's_sign": {"agree": 3, "disagree": 0}, "on_each_pair's_order": {"agree": 3, "disagree": 0}, "mean_difference": -0.51, "mean_absolute_difference_as_percent_of_the_mean_size": 21.3, "mean_absolute_difference_in_changes_between_members_as_percent_of_their_mean_size": 16.7}, "RPBE against HSE06": {"on_each_member's_sign": {"agree": 3, "disagree": 0}, "on_each_pair's_order": {"agree": 3, "disagree": 0}, "mean_difference": 0.333, "mean_absolute_difference_as_percent_of_the_mean_size": 13.9, "mean_absolute_difference_in_changes_between_members_as_percent_of_their_mean_size": 8.4}}}, {"quantity": "the reaction energy between the separated reactants and products, in eV", "methods_and_checks": ["Plane-wave PAW DFT, with waves that fade out about a cutoff of 510 eV and end at 561, the one k-point (¼, ¼, ¼) and 0.01 eV of Gaussian smearing. A learned potential proposed each route, and r²SCAN and HSE06 each relaxed its ends and its elastic band, unless a member's note says otherwise. The other hybrids are single points on HSE06's path, and the other functionals on r²SCAN's. Each member has its own lowest route, so the partner atoms can differ, as well as what the series changes. A route has a start and an end. Each is this route's own local minimum, with the reactants or the products side by side, and their lowest form can lie well under it. A site alone was relaxed once from the clean stack's structure, with no search for lower forms. Against 10 measured activation energies of H₂'s reaction with dangling bonds and of the H's loss, with zero-point terms, HSE06 was 0.35 eV off on average (16% of their size). That missed our marks, but beat predicting no change between like cases. The others' mean misses were: HISS 0.36 eV (17%), r²SCAN 0.39 eV (18%). At the Si and Ge of a channel, its barriers counted from H₂ in the gas were on average 0.33 eV too low (21%), and its energies to free an H atom 0.48 eV too high (18%). Some of the measured barriers count from H₂ dissolved in the oxide, which could move that first error by 0.1 eV (6%) either way. Those are all in Si, SiGe, SiC or SiO₂, and no other material's, passivant's or step's energy was checked."], "members": [{"member": "HF", "HSE06": 2.03, "HISS": 2.0, "LC-ωPBE": 1.96, "r²SCAN": 2.0, "r²SCAN+rVV10": 1.85, "RPBE": 2.45}, {"member": "H₂", "HSE06": 0.04, "HISS": -0.01, "LC-ωPBE": -0.05, "r²SCAN": 0.22, "r²SCAN+rVV10": 0.17, "RPBE": 0.32}], "agreement": {"margin": 0.05, "all methods": {"on_each_member's_sign": {"agree": 1, "disagree": 0, "too_close_to_tell": 1}, "on_each_pair's_order": {"agree": 1, "disagree": 0}}, "HISS against HSE06": {"on_each_member's_sign": {"agree": 1, "disagree": 0, "too_close_to_tell": 1}, "on_each_pair's_order": {"agree": 1, "disagree": 0}, "mean_difference": -0.04, "mean_absolute_difference_as_percent_of_the_mean_size": 3.9, "mean_absolute_difference_in_changes_between_members_as_percent_of_their_mean_size": 1.0}, "LC-ωPBE against HSE06": {"on_each_member's_sign": {"agree": 1, "disagree": 0, "too_close_to_tell": 1}, "on_each_pair's_order": {"agree": 1, "disagree": 0}, "mean_difference": -0.08, "mean_absolute_difference_as_percent_of_the_mean_size": 7.7, "mean_absolute_difference_in_changes_between_members_as_percent_of_their_mean_size": 1.0}, "r²SCAN against HSE06": {"on_each_member's_sign": {"agree": 1, "disagree": 0, "too_close_to_tell": 1}, "on_each_pair's_order": {"agree": 1, "disagree": 0}, "mean_difference": 0.075, "mean_absolute_difference_as_percent_of_the_mean_size": 10.1, "mean_absolute_difference_in_changes_between_members_as_percent_of_their_mean_size": 10.6}, "r²SCAN+rVV10 against HSE06": {"on_each_member's_sign": {"agree": 1, "disagree": 0, "too_close_to_tell": 1}, "on_each_pair's_order": {"agree": 1, "disagree": 0}, "mean_difference": -0.025, "mean_absolute_difference_as_percent_of_the_mean_size": 15.0, "mean_absolute_difference_in_changes_between_members_as_percent_of_their_mean_size": 15.6}, "RPBE against HSE06": {"on_each_member's_sign": {"agree": 1, "disagree": 0, "too_close_to_tell": 1}, "on_each_pair's_order": {"agree": 1, "disagree": 0}, "mean_difference": 0.35, "mean_absolute_difference_as_percent_of_the_mean_size": 33.8, "mean_absolute_difference_in_changes_between_members_as_percent_of_their_mean_size": 7.0}}}]}